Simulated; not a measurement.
{"formula": "Tl3Sb2AsTe6", "space_group": "C2/m", "property": "band gap", "method": {"name": "HSE06, without phonons or spin–orbit coupling, but for the values that name the coupling", "program": "dft", "known_error": "In our tests on 27 semiconductors to which it gave under 1 eV, HSE06 missed the measured gap by 0.2 eV on average."}, "notes": ["The change that spin–orbit coupling makes to the gap is from HSE06 made self-consistent with it.", "The gap with the coupling is the one to compare with measurement.", "In our tests on 16 gaps under 4 eV, HSE06 with the coupling was 0.2 eV narrower than measured on average, and it can be 1 eV narrower in an ionic crystal.", "The remaining notes are on the crystal's structure and ground state.", "The ground state's two gaps alone don't show whether spin–orbit coupling has inverted the bands."], "caution": "Some of these results are doubtful; see the notes after them.", "structure": {"cell": {"a": 7.578, "b": 13.108, "c": 8.186, "beta": 107.91}, "sites": [["Tl", "2a", 0, 0, 0], ["Tl", "4g", 0, 0.3256, 0], ["Sb", "4h", 0, 0.1661, 0.5], ["As", "2d", 0, 0.5, 0.5], ["Te", "4i", 0.2547, 0, 0.7189], ["Te", "8j", 0.2299, 0.3407, 0.7128]], "relaxed_in": "r²SCAN+rVV10", "starting_structure": "a calculated one from the Alexandria database"}, "values": {"band_gap_eV": 0.41, "gap_type": "direct", "valence_top_at": "Γ", "conduction_bottom_at": "Γ", "least_direct_gap_eV": 0.41, "band_gap_with_spin_orbit_eV": 0.15, "least_direct_gap_with_spin_orbit_eV": 0.15}, "ground_state": {"method": "r²SCAN+rVV10", "program": "dft", "energy_above_hull_meV_per_atom": 9, "band_gap_eV": 0.28, "band_gap_with_spin_orbit_eV": 0.05, "magnetic_order": "none"}, "notes_on_the_results": {"notes": ["In so narrow a gap the coupling may have inverted the bands, which this calculation doesn't check."]}, "run_times": {"this_property": ["HSE06 single point with band energies, 6 runs (12 atoms): from 11 s (12 k-points, bands at 5 k-points) to 50 s (3×3×3 k-mesh, bands at 7 k-points) on 16 vCPUs, summing to 2.9 min.", "HSE06+SOC single point (12 atoms, 3×3×3 k-mesh): 2.5 min on 32 vCPUs (Intel Xeon).", "HSE06+SOC single point with band energies, 2 runs (12 atoms, 3×3×3 k-mesh, bands at 5 k-points): 4.3 to 7.4 min each on 16 vCPUs (Intel Xeon).", "Together these used 5.2 vCPU-hours."]}}